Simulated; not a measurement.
{"formula": "La3Mn2Sb3O14", "space_group": "R-3m", "property": "magnetic ground state among collinear orders", "method": {"name": "r²SCAN+U (U = 1.7 eV on Mn)", "program": "dft", "known_error": "On oxides and halides with a U in our tests, it told rightly whether a magnet has a net moment or is an antiferromagnet in 158 of 184, missed measured ordered moments by 0.3 μB on average, and gave an order to 10 of 11 that really have none. Its competing phases and elements may have used one too. Put on one zero, their energies agreed within 0.13 meV per atom in nine of ten, but about one magnetic run in fifty ended in another state."}, "notes": ["The moments are spins alone, and a site's is that within a sphere whose radius is about 0.4 of its atom's shortest bond.", "A label such as Mn1 counts that element's sites, in the structure's order.", "The values with spin–orbit coupling rest on a further run, with no atom moved and the spins started along c. All the others leave it out.", "In our tests on oxides of divalent Mn or Ni, the gap in r²SCAN with a U was mostly too narrow, by up to 1.8 eV."], "caution": "Some of these results are doubtful; see the notes after them.", "values": {"magnetic_order": "ferrimagnetic", "kind_of_order_is_decided_in_this_method": false, "net_moment_μB_per_formula_unit": 0.0, "site_moments_μB": {"Mn1": 4.08, "Mn2": -4.28}, "with_spin_orbit": {"sizes_of_spin_moments_μB": {"Mn": {"from": 4.08, "to": 4.27}}}, "without_it_on_the_same_k_points": {"sizes_of_spin_moments_μB": {"Mn": {"from": 4.08, "to": 4.28}}}, "list_of_orders": [{"order": "spins opposed in 2/3 of the Mn1–Mn2 pairs at 5.28 Å, 2/3 of the Mn1–Mn1 pairs at 7.37 Å and 2/3 of the Mn2–Mn2 pairs at 7.37 Å", "energy_meV_per_magnetic_atom": -1.0}, {"order": "the ground state's order (spins opposed in all of the Mn1–Mn2 pairs at 5.28 Å, none of the Mn1–Mn1 pairs at 7.37 Å and none of the Mn2–Mn2 pairs at 7.37 Å)", "energy_meV_per_magnetic_atom": -0.8}, {"order": "spins opposed in half of the Mn1–Mn2 pairs at 5.28 Å, 1/3 of the Mn1–Mn1 pairs at 7.37 Å and 1/3 of the Mn2–Mn2 pairs at 7.37 Å", "energy_meV_per_magnetic_atom": -0.8}, {"order": "parallel spins", "energy_meV_per_magnetic_atom": 0}]}, "structure": {"cell": {"a": 7.566, "c": 17.813}, "sites": [["La", "9d", 0.5, 0, 0.5], ["Mn", "3a", 0, 0, 0], ["Mn", "3b", 0, 0, 0.5], ["Sb", "9e", 0.5, 0, 0], ["O", "6c", 0, 0, 0.1131], ["O", "18h", 0.1312, 0.8688, 0.6852], ["O", "18h", 0.1472, 0.8528, 0.4415]], "relaxed_in": "r²SCAN+U (U = 1.7 eV on Mn)", "starting_structure": "a calculated one from the Materials Project"}, "ground_state": {"method": "r²SCAN+U", "program": "dft", "energy_above_hull_meV_per_atom": 0}, "notes_on_the_results": {"notes": ["By their coarse meshes of k-points, the list's energies can be several meV off.", "The magnetic order is undecided, since the lowest states are too close to rank with confidence. One of them has a net moment of 5.0 μB per formula unit, and the values are for another. Spins are opposed in all of the Mn1–Mn2 pairs at 5.28 Å and in none of the Mn1–Mn1 pairs at 7.37 Å.", "No state is clearly lower than this one, of those found from seven collinear starts. The list's distances and energies, per Mn, are from rougher runs with fewer k-points, on the structure relaxed from parallel spins. With the full k-points, and relaxed only where that promised a gain, this state lies 0.8 meV per Mn below parallel spins. Relaxing this order promised next to no gain, so its structure is the one to which the parallel start relaxed. In the rougher runs, an opposed order at −0.7 meV per Mn has a gap in r²SCAN+U that is 0.14 eV wider than parallel spins'. The list leaves out further states, from −0.7 up."]}}